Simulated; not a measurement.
{"formula": "Sr2Ti2O5", "space_group": "Cc", "property": "relaxed structure and formation energy", "method": {"name": "r²SCAN+U (U = 1.4 eV on Ti)", "program": "dft", "known_error": "On oxides and halides with a U in our tests, it missed measured formation enthalpies by 0.03 eV per atom and volumes by 1% on average. Its competing phases and elements may have used any of our builds. Put on one zero, their energies agreed within 0.13 meV per atom in nine of ten, but about one magnetic run in fifty ended in another state."}, "notes": ["DFT took every step of the relaxation. No distortion of lower symmetry was looked for, except any that an order of spins or orbitals brings, so the crystal may be unstable against one.", "The hull is built from a list of measured and predicted phases of these elements, in the same method. Most of those were relaxed by a learned potential and then loosely by DFT, which in a few left the potential's cell as it was.", "The energies of the metals with a U, and of O₂, F₂ and Cl₂, each have a shift that is fitted to measured formation enthalpies.", "A label such as Sr1 counts that element's sites, in the structure's order.", "The formation energy is relative to fcc Sr (ferromagnetic in r²SCAN, unlike the real metal; the moments lower that metal by about 8 meV per Sr atom), Ti's fitted energy and O₂'s fitted energy.", "In our tests on six oxides and oxyhalides of Ti or V with one d electron, the gap in r²SCAN with a U was 0.1 to 0.7 eV too narrow in three, but about 0.8 too wide in the three whose measured gaps are only 0.1 to 0.2 eV.", "r²SCAN+U can choose the wrong magnetic order, or give one to a crystal that really has none.", "A U can give moments to a compound with one d electron that really has none, as it does the metal SrVO₃, and VO₂, whose ions really pair.", "With a U, an order of the d orbitals can distort a crystal far more than it really does."], "caution": "Some of these results are doubtful; see the notes after them.", "structure": {"cell": {"a": 16.951, "b": 5.696, "c": 5.593, "beta": 109.23}, "sites": [["Sr", "4a", 0, 0.2329, 0], ["Sr", "4a", 0.2154, 0.2668, 0.2175], ["Ti", "4a", 0.1074, 0.25, 0.6099], ["Ti", "4a", 0.3577, 0.1824, 0.8215], ["O", "4a", 0.102, 0.4917, 0.3604], ["O", "4a", 0.1136, 0.0057, 0.8569], ["O", "4a", 0.245, 0.2818, 0.7524], ["O", "4a", 0.3579, 0.1316, 0.4718], ["O", "4a", 0.4707, 0.2814, 0.9789]], "relaxed_in": "r²SCAN+U (U = 1.4 eV on Ti)", "before_relaxation": {"source": "a calculated one from the Materials Project", "space_group": "Ima2", "cell": {"a": 15.841, "b": 5.677, "c": 5.649}, "sites": [["Sr", "8c", 0.1127, 0.0118, 0], ["Ti", "4a", 0, 0, 0.4993], ["Ti", "4b", 0.25, 0.5391, 0.0264], ["O", "4b", 0.25, 0.6774, 0.3373], ["O", "8c", 0.0055, 0.7497, 0.2511], ["O", "8c", 0.1311, 0.0291, 0.5012]]}}, "values": {"formation_energy_eV_per_atom": -3.175, "energy_above_hull_meV_per_atom": 60, "band_gap_eV": 0.62, "gap_is_direct": false, "least_direct_gap_eV": 0.75, "density_g_per_cm3": 4.57, "volume_Å3_per_atom": 14.16, "magnetic_order": "ferromagnetic", "kind_of_order_is_decided_in_this_method": false, "net_moment_μB_per_formula_unit": 2.0, "dimensions_of_bonding": 3, "is_polar": true, "nearest_neighbours_Å": {"Ti–O": 1.91, "Sr–O": 2.48}, "neighbours": {"Sr1 and Sr2": "9 O at 2.48 to 3.16 Å", "Ti1": "6 O at 1.94 to 2.21 Å [TiO₆ octahedron, uneven bonds]", "Ti2": "4 O (2 at 1.91 and 2 at 1.98 Å) [TiO₄, with angles of 100, 102, 107 and 142°]", "O1 and O2": "2 Ti at 1.94 to 2.06 Å (174 to 175° apart) and 4 Sr at 2.62 to 2.65 Å", "O3 and O5": "2 Ti (1 at 1.91 and 1 at 2.19 to 2.21 Å) (157° apart) and 4 Sr at 2.61 to 3.16 Å", "O4": "2 Ti at 1.98 Å (124° apart) and 2 Sr at 2.48 and 2.49 Å"}, "shortest_distances_of_other_pairs_Å": {"Sr–Ti": 3.24, "Sr–Sr": 3.45, "Ti–Ti": 3.48}, "lowest_mixture_of_other_formulas": [{"formula": "Sr4Ti3O10", "space_group": "I4/mmm", "share_of_atoms": 0.944, "formation_energy_eV_per_atom": -3.425, "structure_is_from": "the Materials Project"}, {"formula": "Ti", "share_of_atoms": 0.056}], "energy_above_that_mixture_meV_per_atom": 60}, "notes_on_the_results": {"notes": ["The crystal's relaxation began in space group Ima2 with 18 atoms in the primitive cell, and didn't keep that symmetry.", "Through its 9 O, each Sr shares faces with 5 Sr and 4 Ti, edges with 2 Ti, and corners with 9 Sr and 2 Ti. Through its 6 O, Ti1 shares faces with 8 Sr, and corners with 6 Ti (Ti–O–Ti 157 to 175°). Through its 4 O, Ti2 shares edges with 4 Sr, and corners with 4 Sr and 4 Ti (Ti–O–Ti 124 to 157°).", "Started from a learned potential's guess instead, DFT relaxes the crystal into another form, which isn't clearly lower.", "Another structure of this formula, one from the Materials Project in space group Cm, lies 3 meV per atom above the crystal, which counts as a tie, and its volume is about 4% smaller.", "The lowest calculated mixture of competing phases rests on the fitted energy of Ti, with which that metal's compounds are usually off by 0.1 eV for each of its atoms, and seldom by over 0.3. Alloys and other metal-rich compounds of Ti are left out in r²SCAN+U, and one of them might lower the mixture.", "The magnetic order is undecided, since an order that lay near or below parallel spins in rougher runs has no final run on this structure.", "Occupations of the d shells' natural orbitals, out of 1 for each spin, with U = 1.4 eV on Ti: Ti1, majority 0.93, 0.26, 0.19, 0.18, 0.14 and minority 0.24, 0.18, 0.13, 0.11, 0.08; Ti2, majority 0.93, 0.26, 0.19, 0.18, 0.17 and minority 0.21, 0.16, 0.15, 0.14, 0.08.", "The electrons with a U may settle in several states, and this is the lowest that a search found in this cell. The orbitals with a U have less symmetry than the starting structure, and the atoms were free to follow.", "The band gap is indirect, from a point near k = (0.95, 0, −0.39) to Γ. Both edges of the gap belong to the majority spin. The least direct gap within one spin lies at a point near k = (0.44, 0, 0). Here k is in the reciprocal axes of the conventional cell."]}, "run_times": {"relaxation_and_ground_state": ["The learned potential PET-MAD, first guess at the structure, which DFT may not use (18 atoms): 16 s on 4 vCPUs (AMD EPYC).", "r²SCAN+U single point, 12 runs (18 atoms): from 14 s (75 k-points, light settings) to 55 s (32 k-points, spin-polarised) on 4 vCPUs, summing to 5.2 min.", "r²SCAN+U single point, 67 runs (spin-polarised): from 12 s (18 atoms, 120 k-points, light settings) to 4.1 min (36 atoms, 240 k-points) on 16 vCPUs (AMD EPYC), summing to 51 min.", "r²SCAN+U search for the lowest filling of the orbitals, 6 runs (spin-polarised, light settings): from 19 s to 5.0 min (both of those: 18 atoms, 9 k-points) on 4 vCPUs (AMD EPYC), summing to 9.9 min.", "r²SCAN+U single point, 2 runs (18 atoms, 32 k-points, spin-polarised): 41 s to 1.8 min each on 4 vCPUs (AMD EPYC).", "r²SCAN+U single point, 13 runs (spin-polarised, light settings): from 20 s (18 atoms, 120 k-points) to 7.0 min (36 atoms, 60 k-points) on 16 vCPUs (AMD EPYC), summing to 39 min.", "r²SCAN+U relaxation, 2 runs (18 atoms, 147 k-points, spin-polarised): 4.8 min (10 steps) and 6.8 min (8 steps) on 16 vCPUs (AMD EPYC).", "r²SCAN+U relaxation, 22 runs: from 24 s (18 atoms, 147 k-points, 7 steps) to 12 min (36 atoms, 48 k-points, spin-polarised, 22 steps) on 16 vCPUs (AMD EPYC), summing to 46 min.", "r²SCAN+U single point with band energies, 2 runs (18 atoms, 135 k-points, spin-polarised): 30 s (bands at 27 k-points) and 70 s (bands at 155 k-points) on 16 vCPUs (AMD EPYC).", "Together these used 41 vCPU-hours."]}}